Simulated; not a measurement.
{"formula": "La3YSn2", "space_group": "Ibam", "property": "relaxed structure and formation energy", "method": {"name": "r²SCAN", "program": "dft", "known_error": "On alloys and other crystals with few anions or none in our tests, it missed measured formation enthalpies by 0.05 eV per atom and volumes by 1.5% on average. Its competing phases and elements may have used any of our builds. Put on one zero, their energies agreed within 0.13 meV per atom in nine of ten, but about one magnetic run in fifty ended in another state."}, "notes": ["A learned potential took the relaxation's first steps, and DFT finished it. No distortion of lower symmetry was looked for, except any that an order of spins or orbitals brings, so the crystal may be unstable against one.", "The values with spin–orbit coupling rest on a further run, with no atom moved and the spins started along c. All the others leave it out.", "The hull is built from a list of measured and predicted phases of these elements, in the same method. Most of those were relaxed by a learned potential and then loosely by DFT, which in a few left the potential's cell as it was.", "In our tests the cohesive energies of 22 transition metals missed by 0.4 eV per atom on average, and a compound carries its elements' errors in proportion.", "The states at the Fermi level are averaged over about 0.1 eV.", "A label such as La1 counts that element's sites, in the structure's order.", "The formation energy is relative to double hcp La, hcp Y (ferromagnetic in r²SCAN, unlike the real metal; the moments lower that metal by about 40 meV per Y atom) and grey Sn.", "Our list of phases has no other structure of this formula, so none was compared.", "r²SCAN puts grey tin, the reference for Sn, about 0.1 eV per atom too far below white tin, the metal (against the real difference in Mehl et al., arXiv:2010.07168). So a metal's formation energy can be about 0.1 eV too high for each Sn atom, as our fit to measured intermetallics also finds, with a wide scatter. That changes its energy above the hull only where elemental Sn is a competing phase.", "r²SCAN can give a metal moments that are too large, or that the real one lacks, and can choose the wrong order."], "values": {"formation_energy_eV_per_atom": -0.729, "energy_above_hull_meV_per_atom": 26, "cohesive_energy_eV_per_atom": 4.47, "band_gap_eV": 0.0, "states_at_fermi_level_per_eV_per_atom": 0.69, "unenhanced_sommerfeld_coefficient_mJ_per_K2_per_mol_of_atoms": 1.63, "density_g_per_cm3": 6.13, "volume_Å3_per_atom": 33.53, "magnetic_order": "ferromagnetic", "kind_of_order_is_decided_in_this_method": true, "net_moment_μB_per_formula_unit": 3.61, "formation_energy_with_spin_orbit_eV_per_atom": -0.732, "band_gap_with_spin_orbit_eV": 0.0, "states_at_fermi_level_with_spin_orbit_per_eV_per_atom": 0.69, "dimensions_of_bonding": 3, "is_polar": false, "nearest_neighbours_Å": {"Y–Sn": 3.28, "La–Sn": 3.36}, "neighbours": {"La1": "4 Sn at 3.36 Å, 2 Y at 3.36 Å and 6 La (2 at 3.38 and 4 at 3.98 Å)", "La2": "5 Sn at 3.36 to 3.55 Å, 6 La (2 at 3.98, 2 at 4.18 and 2 at 4.19 Å) and 2 Y at 3.98 Å", "Y": "4 Sn at 3.28 Å, 6 La (2 at 3.36 and 4 at 3.98 Å) and 2 Y at 3.38 Å", "Sn": "2 Y at 3.28 Å and 7 La at 3.36 to 3.55 Å"}, "lowest_mixture_of_other_formulas": [{"formula": "LaYSn", "space_group": "I4/mmm", "share_of_atoms": 0.5, "formation_energy_eV_per_atom": -0.771, "structure_is_from": "Alexandria"}, {"formula": "La5Sn3", "space_group": "P6_3/mcm", "share_of_atoms": 0.333, "formation_energy_eV_per_atom": -0.832, "structure_is_from": "the Materials Project"}, {"formula": "La3Sn", "space_group": "Pm-3m", "share_of_atoms": 0.167, "formation_energy_eV_per_atom": -0.556, "structure_is_from": "the Materials Project"}], "energy_above_that_mixture_meV_per_atom": 26}, "structure": {"cell": {"a": 6.727, "b": 17.713, "c": 6.753}, "sites": [["La", "4a", 0, 0, 0.25], ["La", "8j", 0.2499, 0.1801, 0], ["Y", "4b", 0.5, 0, 0.25], ["Sn", "8j", 0.2391, 0.3697, 0]], "relaxed_in": "r²SCAN", "before_relaxation": {"source": "a calculated one from the Alexandria database", "space_group": "Ibam", "cell": {"a": 6.715, "b": 17.664, "c": 6.672}, "sites": [["La", "4a", 0, 0, 0.25], ["La", "8j", 0.2448, 0.1768, 0], ["Y", "4b", 0.5, 0, 0.25], ["Sn", "8j", 0.2391, 0.3661, 0]]}}, "run_times": {"relaxation_and_ground_state": ["The learned potential PET-MAD, first guess at the structure, which DFT may not use (12 atoms): 17 s on 4 vCPUs (AMD EPYC).", "r²SCAN single point, 2 runs (12 atoms): 19 s (120 k-points, light settings) and 31 s (24 k-points, spin-polarised) on 4 vCPUs (AMD EPYC).", "r²SCAN single point, 18 runs (spin-polarised): from 19 s (12 atoms, 120 k-points, light settings) to 3.9 min (24 atoms, 64 k-points, light settings) on 16 vCPUs (AMD EPYC), summing to 18 min.", "r²SCAN relaxation, 10 runs (spin-polarised): from 52 s (12 atoms, 120 k-points, 5 steps) to 5.5 min (24 atoms, 4×4×4 k-mesh, 7 steps) on 16 vCPUs (AMD EPYC), summing to 22 min.", "r²SCAN single point, 7 runs (12 atoms, 120 k-points, spin-polarised, light settings): 2.2 to 3.9 min each on 16 vCPUs (AMD EPYC), summing to 22 min.", "r²SCAN single point with band energies (12 atoms, 256 k-points, bands at 98 k-points, spin-polarised): 69 s on 16 vCPUs (AMD EPYC).", "r²SCAN single point with density of states (12 atoms, 64 k-points, 512-point k-mesh for the density of states, spin-polarised): 32 s on 16 vCPUs (AMD EPYC).", "r²SCAN+SOC single point with density of states (12 atoms, 64 k-points, 512-point k-mesh for the density of states): 2.0 min on 16 vCPUs (AMD EPYC).", "Together these used 18 vCPU-hours."]}}